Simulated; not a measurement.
{"formula": "InF3", "space_group": "R-3c", "property": "relaxed structure and ground state", "method": {"name": "r²SCAN+D4", "program": "dft", "in_general": "The crystal is relaxed with density functional theory in a plane-wave PAW code, using r²SCAN+D4, with spin. That is r²SCAN, a meta-GGA functional, with the D4 correction for dispersion forces. DFT starts from a learned potential's guess (PET-MAD or PET-OMat) where that lies near the starting structure, and from the starting structure too where the guess goes far. A few collinear magnetic orders are tried wherever a moment survives, and the relaxation keeps the starting symmetry unless such an order lowers it. All this is at 0 K, for perfectly ordered crystals, without zero-point energy, spin–orbit coupling or a Hubbard U. D4 adds an attraction between pairs of atoms, whose strength goes by their elements, their numbers of neighbours and their estimated charges, and a term for triples. For many elements the pairs' strength can change abruptly with the number of neighbours, which put steps of up to 40 meV per atom in the energies of their measured crystals as we scaled the cells. Such steps turned up with Be, Na, Mg, K, Ca, Cr, Mn, Fe, Co, Ni, Rb, Sr, Tc, Ru, Pd, In, Sn, Cs, Ba, Eu, Re, Os, Tl and Pb, though seldom with some of them. Smaller ones, of up to about 7 meV per atom, also turned up with some of the other elements, most often Mo and W."}, "notes": ["The dispersion term of r²SCAN+D4 can change abruptly with an atom's number of neighbours. As we scaled measured crystals' cells, this put steps of up to 8 meV per atom in the energies of some with In. We didn't check this crystal or its elements' references for such a step. One could make its cell and energy wrong."], "values": {"volume_Å3_per_atom": 14.37, "density_g_per_cm3": 4.96, "formation_energy_eV_per_atom": -2.824, "band_gap_eV": 5.16, "least_direct_gap_eV": 5.19, "magnetic_order": "none"}, "structure": {"cell": {"a": 5.21, "c": 14.665}, "sites": [["In", "6b", 0, 0, 0], ["F", "18e", 0.3574, 0, 0.25]], "relaxed_in": "r²SCAN+D4", "starting_structure": "a measured one from the Crystallography Open Database", "before_relaxation": {"space_group": "R-3c", "cell": {"a": 5.41, "c": 14.377}, "sites": [["In", "6b", 0, 0, 0], ["F", "18e", 0.3916, 0, 0.25]]}}, "measured": ["Measured at an unlisted temperature: a = 5.410 Å and c = 14.377 Å (Hoppe and Kissel, Journal of Fluorine Chemistry 24, 327, 1984; COD 1535574). The relaxed volume is 5.4% smaller. In the measured cell, the relaxed fractional coordinates put every atom within 0.19 Å of its measured place."], "notes_on_the_results": {"notes": ["Relaxed InF₃: space group R-3c, 8 atoms in the primitive cell, 14.37 Å³ per atom, 4.96 g/cm³", "Neighbours: In has 6 F at 2.08 Å [InF₆ octahedron]. F has 2 In at 2.08 Å (138° apart). The shortest In–In distance is 3.88 Å.", "DFT ends in this structure both from the starting structure and from a learned potential's guess.", "Formation energy: −2.824 eV per atom, from fcc In (space group Fm-3m, not its usual form) and F₂ molecules.", "Magnetism: no moments survive from a start with parallel spins.", "Band gap (r²SCAN+D4): 5.16 eV, indirect, from the zone-boundary point k = (0, 0.5, 1) to Γ. The least direct gap is 5.19 eV, at Γ. Here k is in the reciprocal axes of the conventional cell."]}, "run_times": {"this_calculation": ["r²SCAN+D4 single point, 3 runs (8 atoms): from 3 s (7×7×7 k-mesh) to 6 s (108 k-points, spin-polarised) on 4 vCPUs (AMD EPYC), summing to 15 s.", "r²SCAN+D4 relaxation, 2 runs (8 atoms): 6 s (108 k-points, 4 steps) and 10 s (4×4×4 k-mesh, 7 steps) on 4 vCPUs (AMD EPYC).", "r²SCAN+D4 single point with band energies, 2 runs (8 atoms, 108 k-points): 2 s (bands at 8 k-points) and 4 s (bands at 66 k-points) on 4 vCPUs (AMD EPYC).", "Together these used 2.5 vCPU-minutes."]}}